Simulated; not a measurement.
{"material": "Sr₀.₅Pb₀.₅SnO₃/KNbO₃ on Sr₀.₅Pb₀.₅SnO₃(001)", "family": "junctions of perovskite oxides", "design": {"substrate": "Sr0.5Pb0.5SnO3", "face": "001", "first": "Sr0.5Pb0.5SnO3", "second": "KNbO3"}, "junction": "Sr₀.₅Pb₀.₅SnO₃/KNbO₃ on Sr₀.₅Pb₀.₅SnO₃(001)", "structure": "perovskite", "substrate": "Sr₀.₅Pb₀.₅SnO₃", "face": "(001)", "method": {"program": "dft", "version": "0.2.0 for most permittivities and relaxations of superlattices", "settings": "PAW at 520 eV. Each layer is relaxed in r²SCAN as a strained bulk crystal. Its band edges are those of a dielectric-dependent hybrid, which is PBE0 with its share of exact exchange set once to the inverse of the layer's electronic permittivity in r²SCAN. r²SCAN adds the shifts from a finer k-mesh and from spin–orbit coupling. The potentials at the atoms of an r²SCAN superlattice line up the two layers, whose middles are held while the interfaces relax, and the barriers are the mean of its two interfaces'."}, "check_against_measurements": {"summary": "The barrier for holes was compared with five measured junctions (Schafranek et al., 2011; Treske et al., 2015; Baniecki et al., 2017; Kim et al., 2019; Hoffmann et al., 2026), which are too few for a verdict. Two of the five are photoemission values that their authors think 0.3 and 0.4 eV too small, and two more junctions were left out since laboratories disagree. Its mean error was 0.58 eV in a value, more than the measured values' mean size of 0.34 eV, and 0.43 eV in a change between two junctions, which beats predicting no change (0.73 eV) only through one of the five. Two barriers calculated as 1.1 eV were measured as 0.16 and 0.30 eV, and one calculated as −0.54 eV as 0.15 eV. HSE06, which hadn't been chosen beforehand, did better on the same five, with 0.37 eV in a value and 0.16 eV in a change. The barrier for electrons did worse than predicting no change, with a mean error of 1.2 eV on six junctions, whose values were derived from valence offsets and gaps, or from tunnelling fits that their authors call underestimates (Kim et al., 2017 and 2019; Cho et al., 2021). Alloys and the gaps are unchecked.", "properties": {"barrier for holes": {"bar": "missed, with too few cases, an error in a change of 0.43 eV, against a bar of 0.35 and 0.73 for predicting no change, and an error in a value of 0.58 eV, against a bar of 0.17", "least_change_taken_as_resolved": "0.75 eV"}}, "failed": {"barrier for electrons": "an error in a change of 0.83 eV, against a bar of 0.13 and 0.27 for predicting no change"}}, "warnings": "An alloy is one small ordered cell, the interfaces are undoped, and the atoms don't vibrate. Whether a layer could be grown, or would relax its strain, separate or take another structure, is untested. Each bulk layer keeps a centre of inversion, so a ferroelectric is calculated unpolarised. The superlattice's free planes can polarise. In five junctions with a titanate, barring their moves in the plane changed the r²SCAN line-up by up to 0.05 eV. Relaxed in the DFT code's r²SCAN, eleven alloys' lattice constants lay from 0.1% below to 0.8% above the interpolated ones, so an alloy's strains can be out by that much. Two B cations in equal amounts are in rock-salt order, whose gap may be far from a random alloy's. The layers share an AO plane at one interface and a BO₂ plane at the other, and the barriers are the mean of the two. Those planes leave no charge even where the cations' valences differ, so any electron gas is left out.", "definitions": "The barrier for electrons is the second layer's conduction edge less the first's, and that for holes is the first's valence edge less the second's. Of the four methods, the last is the result, and the only one that the check against measurements speaks of. The substrate only sets the lattice in the plane. Strain is positive under tension, against a lattice that in an alloy is interpolated linearly between calculated ones.", "barriers_from_the_first_layer_into_the_second_eV": {"r²SCAN": {"electrons": -0.729, "holes": 0.35}, "HSE06": {"electrons": -0.665, "holes": 0.473}, "dielectric-dependent hybrid": {"electrons": -0.726, "holes": 0.235}, "that hybrid with spin–orbit coupling": {"electrons": -0.75, "holes": 0.236}}, "calculated_alignment": "staggered (type II)", "layers": [{"material": "Sr₀.₅Pb₀.₅SnO₃", "is_an_ordered_model_of_an_alloy": true, "strains_along_the_cell_vectors_in_the_plane_percent": [0.0, 0.0], "principal_strains_in_the_plane_percent": [-0.0, -0.0], "strain_along_the_growth_percent": -0.04, "mean_bonds_A": {"Sn–O": 2.064}, "mean_B_O_B_angles_degrees": {"in the plane": 159.1, "across the plane": 158.7}, "electronic_permittivity_r2scan": 4.73, "share_of_exact_exchange": 0.211, "orbitals_of_the_edges_r2scan": {"valence": {"O 2p": 0.749, "Sn 5p": 0.009, "Pb 6s": 0.234}, "conduction": {"O 2s": 0.147, "O 2p": 0.262, "Sn 5s": 0.53, "Sr 5s": 0.016, "Pb 6s": 0.041}}, "gap_eV": {"r²SCAN": 2.227, "HSE06": 2.91, "dielectric-dependent hybrid": 3.304, "that hybrid with spin–orbit coupling": 3.29}, "structure_before_relaxing_A": {"symbols": ["O", "O", "O", "O", "O", "O", "O", "O", "O", "O", "O", "O", "Sn", "Sn", "Sn", "Sn", "Sr", "Pb", "Sr", "Pb"], "cell": [[5.741, 0.0, 0.0], [0.0, 5.741, 0.0], [0.0, 0.0, 8.119]], "positions": [[1.291725, 1.578775, -0.202975], [4.162225, 1.291725, 0.202975], [1.578775, 4.449275, -0.202975], [4.449275, 4.162225, 0.202975], [0.28705, 0.0, 2.02975], [2.58345, 2.8705, 2.02975], [1.291725, 1.578775, 4.262475], [4.162225, 1.291725, 3.856525], [1.578775, 4.449275, 4.262475], [4.449275, 4.162225, 3.856525], [-0.28705, 0.0, 6.08925], [3.15755, 2.8705, 6.08925], [0.0, 0.0, 0.0], [2.8705, 2.8705, 0.0], [0.0, 0.0, 4.0595], [2.8705, 2.8705, 4.0595], [2.8705, 0.0, 2.02975], [0.0, 2.8705, 2.02975], [2.8705, 0.0, 6.08925], [0.0, 2.8705, 6.08925]]}, "structure_after_relaxing_A": {"symbols": ["O", "O", "O", "O", "O", "O", "O", "O", "O", "O", "O", "O", "Sn", "Sn", "Sn", "Sn", "Sr", "Pb", "Sr", "Pb"], "cell": [[5.741, 0.0, 0.0], [0.0, 5.741, 0.0], [0.0, 0.0, 8.115604]], "positions": [[1.287262, 1.582371, 7.800512], [4.112065, 1.24575, 0.253524], [1.628935, 4.49525, 7.86208], [4.453738, 4.158629, 0.315092], [0.378753, 0.066716, 2.028901], [2.495457, 2.912011, 2.028901], [1.287262, 1.582371, 4.372894], [4.112065, 1.24575, 3.804278], [1.628935, 4.49525, 4.311326], [4.453738, 4.158629, 3.74271], [5.362247, -0.066716, 6.086703], [3.245543, 2.828989, 6.086703], [0.0, 0.0, -0.0], [2.8705, 2.8705, -0.0], [0.0, 0.0, 4.057802], [2.8705, 2.8705, 4.057802], [2.8963, -0.130599, 2.028901], [-0.04305, 2.775096, 2.028901], [2.8447, 0.130599, 6.086703], [0.04305, 2.965904, 6.086703]]}}, {"material": "KNbO₃", "is_an_ordered_model_of_an_alloy": false, "strains_along_the_cell_vectors_in_the_plane_percent": [1.57, 1.57], "principal_strains_in_the_plane_percent": [1.57, 1.57], "strain_along_the_growth_percent": -0.57, "mean_bonds_A": {"Nb–O": 2.015}, "mean_B_O_B_angles_degrees": {"in the plane": 180.0, "across the plane": 180.0}, "electronic_permittivity_r2scan": 5.82, "share_of_exact_exchange": 0.172, "orbitals_of_the_edges_r2scan": {"valence": {"O 2p": 1.0}, "conduction": {"Nb 4d": 1.0}}, "gap_eV": {"r²SCAN": 1.848, "HSE06": 2.718, "dielectric-dependent hybrid": 2.813, "that hybrid with spin–orbit coupling": 2.776}, "structure_before_relaxing_A": {"symbols": ["O", "O", "O", "O", "O", "O", "O", "O", "O", "O", "O", "O", "Nb", "Nb", "Nb", "Nb", "K", "K", "K", "K"], "cell": [[5.741, 0.0, 0.0], [0.0, 5.741, 0.0], [0.0, 0.0, 7.91743]], "positions": [[1.291725, 1.578775, -0.197964], [4.162225, 1.291725, 0.197964], [1.578775, 4.449275, -0.197964], [4.449275, 4.162225, 0.197964], [0.287009, 0.0, 1.979358], [2.583491, 2.8705, 1.979358], [1.291725, 1.578775, 4.156679], [4.162225, 1.291725, 3.760751], [1.578775, 4.449275, 4.156679], [4.449275, 4.162225, 3.760751], [-0.287009, 0.0, 5.938073], [3.157509, 2.8705, 5.938073], [0.0, 0.0, 0.0], [2.8705, 2.8705, 0.0], [0.0, 0.0, 3.958715], [2.8705, 2.8705, 3.958715], [2.8705, 0.0, 1.979358], [0.0, 2.8705, 1.979358], [2.8705, 0.0, 5.938073], [0.0, 2.8705, 5.938073]]}, "structure_after_relaxing_A": {"symbols": ["O", "O", "O", "O", "O", "O", "O", "O", "O", "O", "O", "O", "Nb", "Nb", "Nb", "Nb", "K", "K", "K", "K"], "cell": [[5.741, 0.0, 0.0], [0.0, 5.741, 0.0], [0.0, 0.0, 7.946263]], "positions": [[1.435234, 1.435245, 7.945986], [4.305734, 1.435255, 0.000277], [1.435266, 4.305745, 7.945986], [4.305766, 4.305755, 0.000277], [0.000406, -4e-06, 1.986566], [2.870094, 2.870496, 1.986566], [1.435234, 1.435245, 3.973408], [4.305734, 1.435255, 3.972855], [1.435266, 4.305745, 3.973408], [4.305766, 4.305755, 3.972855], [5.740594, 4e-06, 5.959697], [2.870906, 2.870504, 5.959697], [-0.0, -0.0, 0.0], [2.8705, 2.8705, 0.0], [-0.0, -0.0, 3.973131], [2.8705, 2.8705, 3.973131], [2.870485, -0.0, 1.986566], [1.5e-05, 2.8705, 1.986566], [2.870515, 0.0, 5.959697], [-1.5e-05, 2.8705, 5.959697]]}}], "superlattice": {"thicknesses_A": {"KNbO₃": 21.9, "Sr₀.₅Pb₀.₅SnO₃": 26.4}, "atoms_held": [1, 3, 6, 8, 11, 14, 17, 20, 23, 26, 29, 31, 34, 36, 39, 42, 45, 48, 51, 53, 56, 59, 63, 66, 70, 73, 76, 79, 82, 85, 89, 92, 95, 98, 102, 105, 108, 111, 115, 118], "structure_before_relaxing_A": {"symbols": ["O", "O", "O", "O", "O", "O", "O", "O", "O", "O", "O", "O", "O", "O", "O", "O", "O", "O", "O", "O", "O", "O", "O", "O", "O", "O", "O", "O", "O", "O", "O", "O", "O", "Nb", "Nb", "Nb", "Nb", "Nb", "Nb", "Nb", "Nb", "Nb", "Nb", "Nb", "K", "K", "K", "K", "K", "K", "K", "K", "K", "K", "K", "O", "O", "O", "O", "O", "O", "O", "O", "O", "O", "O", "O", "O", "O", "O", "O", "O", "O", "O", "O", "O", "O", "O", "O", "O", "O", "O", "O", "O", "O", "O", "O", "O", "O", "O", "O", "O", "O", "O", "Sn", "Sn", "Sn", "Sn", "Sn", "Sn", "Sn", "Sn", "Sn", "Sn", "Sn", "Sn", "Sn", "Sr", "Sr", "Sr", "Pb", "Pb", "Pb", "Sr", "Sr", "Sr", "Sr", "Pb", "Pb", "Pb"], "cell": [[5.741, 0.0, 0.0], [0.0, 5.741, 0.0], [0.0, 0.0, 48.227936]], "positions": [[1.435234, 1.435245, 48.227659], [1.435234, 1.435245, 7.945986], [1.435234, 1.435245, 15.892249], [4.305734, 1.435255, 7.94654], [4.305734, 1.435255, 15.892803], [1.435266, 4.305745, 48.227659], [1.435266, 4.305745, 7.945986], [1.435266, 4.305745, 15.892249], [4.305766, 4.305755, 7.94654], [4.305766, 4.305755, 15.892803], [0.000406, 5.740996, 1.986566], [0.000406, 5.740996, 9.932829], [0.000406, 5.740996, 17.879092], [2.870094, 2.870496, 1.986566], [2.870094, 2.870496, 9.932829], [2.870094, 2.870496, 17.879092], [1.435234, 1.435245, 3.973408], [1.435234, 1.435245, 11.919671], [1.435234, 1.435245, 19.865934], [4.305734, 1.435255, 3.972855], [4.305734, 1.435255, 11.919118], [4.305734, 1.435255, 19.865381], [1.435266, 4.305745, 3.973408], [1.435266, 4.305745, 11.919671], [1.435266, 4.305745, 19.865934], [4.305766, 4.305755, 3.972855], [4.305766, 4.305755, 11.919118], [4.305766, 4.305755, 19.865381], [5.740594, 4e-06, 5.959697], [5.740594, 4e-06, 13.90596], [2.870906, 2.870504, 5.959697], [2.870906, 2.870504, 13.90596], [2.870906, 2.870504, 21.852223], [-0.0, 0.0, 0.0], [-0.0, 0.0, 7.946263], [-0.0, 0.0, 15.892526], [2.8705, 2.8705, 7.946263], [2.8705, 2.8705, 15.892526], [-0.0, 0.0, 3.973131], [-0.0, 0.0, 11.919394], [-0.0, 0.0, 19.865657], [2.8705, 2.8705, 3.973131], [2.8705, 2.8705, 11.919394], [2.8705, 2.8705, 19.865657], [2.870485, 0.0, 1.986566], [2.870485, 0.0, 9.932829], [2.870485, 0.0, 17.879092], [1.5e-05, 2.8705, 1.986566], [1.5e-05, 2.8705, 9.932829], [1.5e-05, 2.8705, 17.879092], [2.870515, 0.0, 5.959697], [2.870515, 0.0, 13.90596], [5.740985, 2.8705, 5.959697], [5.740985, 2.8705, 13.90596], [5.740985, 2.8705, 21.852223], [1.287262, 1.582371, 23.566032], [1.287262, 1.582371, 31.681636], [1.287262, 1.582371, 39.79724], [4.112065, 1.24575, 24.134648], [4.112065, 1.24575, 32.250252], [4.112065, 1.24575, 40.365856], [4.112065, 1.24575, 0.253524], [1.628935, 4.49525, 23.6276], [1.628935, 4.49525, 31.743204], [1.628935, 4.49525, 39.858808], [4.453738, 4.158629, 24.196216], [4.453738, 4.158629, 32.31182], [4.453738, 4.158629, 40.427424], [4.453738, 4.158629, 0.315092], [0.378753, 0.066716, 25.910025], [0.378753, 0.066716, 34.025629], [0.378753, 0.066716, 42.141233], [2.495457, 2.912011, 25.910025], [2.495457, 2.912011, 34.025629], [2.495457, 2.912011, 42.141233], [1.287262, 1.582371, 28.254018], [1.287262, 1.582371, 36.369622], [1.287262, 1.582371, 44.485226], [4.112065, 1.24575, 27.685402], [4.112065, 1.24575, 35.801006], [4.112065, 1.24575, 43.91661], [1.628935, 4.49525, 28.19245], [1.628935, 4.49525, 36.308054], [1.628935, 4.49525, 44.423658], [4.453738, 4.158629, 27.623834], [4.453738, 4.158629, 35.739438], [4.453738, 4.158629, 43.855042], [5.362247, 5.674284, 21.852223], [5.362247, 5.674284, 29.967827], [5.362247, 5.674284, 38.083431], [5.362247, 5.674284, 46.199035], [3.245543, 2.828989, 29.967827], [3.245543, 2.828989, 38.083431], [3.245543, 2.828989, 46.199035], [0.0, 0.0, 23.881124], [0.0, 0.0, 31.996728], [0.0, 0.0, 40.112332], [2.8705, 2.8705, 23.881124], [2.8705, 2.8705, 31.996728], [2.8705, 2.8705, 40.112332], [2.8705, 2.8705, 0.0], [0.0, 0.0, 27.938926], [0.0, 0.0, 36.05453], [0.0, 0.0, 44.170134], [2.8705, 2.8705, 27.938926], [2.8705, 2.8705, 36.05453], [2.8705, 2.8705, 44.170134], [2.8963, 5.610401, 25.910025], [2.8963, 5.610401, 34.025629], [2.8963, 5.610401, 42.141233], [5.69795, 2.775096, 25.910025], [5.69795, 2.775096, 34.025629], [5.69795, 2.775096, 42.141233], [2.8447, 0.130599, 21.852223], [2.8447, 0.130599, 29.967827], [2.8447, 0.130599, 38.083431], [2.8447, 0.130599, 46.199035], [0.04305, 2.965904, 29.967827], [0.04305, 2.965904, 38.083431], [0.04305, 2.965904, 46.199035]]}, "structure_after_relaxing_A": {"symbols": ["O", "O", "O", "O", "O", "O", "O", "O", "O", "O", "O", "O", "O", "O", "O", "O", "O", "O", "O", "O", "O", "O", "O", "O", "O", "O", "O", "O", "O", "O", "O", "O", "O", "Nb", "Nb", "Nb", "Nb", "Nb", "Nb", "Nb", "Nb", "Nb", "Nb", "Nb", "K", "K", "K", "K", "K", "K", "K", "K", "K", "K", "K", "O", "O", "O", "O", "O", "O", "O", "O", "O", "O", "O", "O", "O", "O", "O", "O", "O", "O", "O", "O", "O", "O", "O", "O", "O", "O", "O", "O", "O", "O", "O", "O", "O", "O", "O", "O", "O", "O", "O", "Sn", "Sn", "Sn", "Sn", "Sn", "Sn", "Sn", "Sn", "Sn", "Sn", "Sn", "Sn", "Sn", "Sr", "Sr", "Sr", "Pb", "Pb", "Pb", "Sr", "Sr", "Sr", "Sr", "Pb", "Pb", "Pb"], "cell": [[5.741, 0.0, 0.0], [0.0, 5.741, 0.0], [0.0, 0.0, 48.227936]], "positions": [[1.427925, 1.391395, 48.033554], [1.435234, 1.435245, 7.945986], [1.397878, 1.415192, 15.883347], [4.305734, 1.435255, 7.94654], [4.270723, 1.456197, 15.904311], [1.425649, 4.358793, 48.046969], [1.435266, 4.305745, 7.945986], [1.397917, 4.326657, 15.885669], [4.305766, 4.305755, 7.94654], [4.270161, 4.285335, 15.906442], [0.050702, 5.753187, 1.971338], [0.000406, 5.740996, 9.932829], [-0.006222, 5.74438, 17.885579], [2.780318, 2.865385, 2.037529], [2.870094, 2.870496, 9.932829], [2.790248, 2.865991, 17.870124], [1.397693, 1.414517, 4.009156], [1.435234, 1.435245, 11.919671], [1.429568, 1.389621, 19.953174], [4.279182, 1.45453, 3.966749], [4.305734, 1.435255, 11.919118], [4.262169, 1.439543, 19.816449], [1.396999, 4.334946, 4.003406], [1.435266, 4.305745, 11.919671], [1.424446, 4.344181, 19.934961], [4.277782, 4.293511, 3.962194], [4.305766, 4.305755, 11.919118], [4.253428, 4.312818, 19.80553], [5.70996, 0.000874, 5.967968], [5.740594, 4e-06, 13.90596], [2.858263, 2.873192, 5.967193], [2.870906, 2.870504, 13.90596], [2.988083, 2.869997, 21.79539], [-0.027379, 0.018159, 0.018428], [0.0, 0.0, 7.946263], [0.170137, 0.000648, 15.891314], [2.8705, 2.8705, 7.946263], [3.037091, 2.870546, 15.895301], [0.171574, 0.004763, 3.99607], [0.0, 0.0, 11.919394], [0.142736, 0.002593, 19.873187], [3.04185, 2.873075, 3.961875], [2.8705, 2.8705, 11.919394], [3.036695, 2.879852, 19.860501], [2.910565, 0.007013, 1.995669], [2.870485, 0.0, 9.932829], [2.9462, 0.003851, 17.856784], [0.045236, 2.882451, 1.982504], [1.5e-05, 2.8705, 9.932829], [0.085589, 2.871251, 17.878944], [2.915816, 0.001212, 5.981168], [2.870515, 0.0, 13.90596], [5.781327, 2.872878, 5.982396], [5.740985, 2.8705, 13.90596], [5.785455, 2.893569, 21.894778], [1.382078, 1.482995, 23.664798], [1.287262, 1.582371, 31.681636], [1.27979, 1.587283, 39.811689], [4.152677, 1.252904, 24.006817], [4.112065, 1.24575, 32.250252], [4.101348, 1.233622, 40.358247], [4.342545, 1.413121, 0.008916], [1.639823, 4.478917, 23.687386], [1.628935, 4.49525, 31.743204], [1.632456, 4.497042, 39.872246], [4.416368, 4.191283, 24.09482], [4.453738, 4.158629, 32.31182], [4.456579, 4.152854, 40.426753], [4.329719, 4.353153, 0.03532], [0.329923, 0.063835, 25.913716], [0.378753, 0.066716, 34.025629], [0.351653, 0.06919, 42.138748], [2.529027, 2.895796, 25.910638], [2.495457, 2.912011, 34.025629], [2.515081, 2.903996, 42.141563], [1.256699, 1.610782, 28.218804], [1.287262, 1.582371, 36.369622], [1.231851, 1.627845, 44.437322], [4.084657, 1.216154, 27.697412], [4.112065, 1.24575, 35.801006], [4.067896, 1.187643, 43.99388], [1.650449, 4.514367, 28.169369], [1.628935, 4.49525, 36.308054], [1.680321, 4.537045, 44.374317], [4.489769, 4.120064, 27.635791], [4.453738, 4.158629, 35.739438], [4.511019, 4.092262, 43.942253], [5.527319, 5.71298, 21.789465], [5.367876, 5.670994, 29.967677], [5.362247, 5.674284, 38.083431], [5.506645, 5.672695, 46.209004], [3.239851, 2.823655, 29.967087], [3.245543, 2.828989, 38.083431], [3.162683, 2.861234, 46.196499], [0.033002, -0.01917, 23.876569], [0.0, 0.0, 31.996728], [-0.005357, -0.003318, 40.107754], [2.861767, 2.853469, 23.877732], [2.8705, 2.8705, 31.996728], [2.877059, 2.868042, 40.109185], [2.866626, 2.886869, 0.007014], [-0.007112, -0.004308, 27.938066], [0.0, 0.0, 36.05453], [0.013733, -0.005565, 44.167012], [2.87951, 2.871798, 27.936402], [2.8705, 2.8705, 36.05453], [2.854706, 2.855324, 44.171081], [2.887331, 5.632463, 25.86121], [2.8963, 5.610401, 34.025629], [2.893468, 5.601958, 42.1477], [5.73828, 2.765857, 25.881508], [5.69795, 2.775096, 34.025629], [5.728088, 2.76085, 42.147357], [2.928543, 0.0451, 21.924347], [2.841626, 0.136361, 29.960763], [2.8447, 0.130599, 38.083431], [2.87171, 0.061367, 46.240195], [0.037227, 2.970313, 29.954638], [0.04305, 2.965904, 38.083431], [-0.046992, 2.963488, 46.217114]]}}, "run_times": ["r²SCAN relaxation of a strained layer in the DFT code, 4 runs (20 atoms): 22 to 153 s each on 16 vCPUs (AMD EPYC, Intel Xeon).", "r²SCAN bands and permittivity of a strained layer in the DFT code, 2 runs (20 atoms): 98 to 144 s each on 16 vCPUs (Intel Xeon).", "r²SCAN, HSE06, dielectric-dependent hybrid and spin–orbit levels of a strained layer in the DFT code, 2 runs (20 atoms): 131 to 219 s each on 16 vCPUs (Intel Xeon).", "r²SCAN relaxation of the superlattice (120 atoms): 322 s on 16 vCPUs (Intel Xeon)."]}